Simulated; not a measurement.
{"formula": "LiBaB9O15", "space_group": "R-3c", "property": "relaxed structure and ground state", "method": {"name": "vdW-DF2", "program": "VASP 6.6.1", "in_general": "The crystal is relaxed with density functional theory in VASP, a plane-wave PAW code, using vdW-DF2, a nonlocal van der Waals functional, with spin. DFT starts from a learned potential's guess (PET-MAD or PET-OMat) where that lies near the starting structure, and from the starting structure too where the guess goes far. A few collinear magnetic orders are tried wherever a moment survives, and the relaxation keeps the starting symmetry unless such an order lowers it. All this is at 0 K, for perfectly ordered crystals, without zero-point energy, spin–orbit coupling or a Hubbard U. VASP gives the energies, forces and stresses, and our own optimiser moves the atoms and the cell, with the stress corrected for the finite cutoff."}, "values": {"volume_Å3_per_atom": 11.98, "density_g_per_cm3": 2.57, "formation_energy_eV_per_atom": -2.741, "band_gap_eV": 5.19, "least_direct_gap_eV": 5.19, "magnetic_order": "none"}, "structure": {"cell": {"a": 11.204, "c": 17.184}, "sites": [["Li", "6a", 0, 0, 0.25], ["Ba", "6b", 0, 0, 0], ["B", "18e", 0.4274, 0, 0.25], ["B", "36f", 0.0666, 0.2673, 0.1889], ["O", "18e", 0.1707, 0, 0.25], ["O", "36f", 0.0189, 0.2715, 0.9723], ["O", "36f", 0.1053, 0.5546, 0.7943]], "relaxed_in": "vdW-DF2", "starting_structure": "a measured one from the Crystallography Open Database", "before_relaxation": {"space_group": "R-3c", "cell": {"a": 10.964, "c": 17.033}, "sites": [["Li", "6a", 0, 0, 0.25], ["Ba", "6b", 0, 0, 0], ["B", "18e", 0.4306, 0, 0.25], ["B", "36f", 0.0646, 0.268, 0.1887], ["O", "18e", 0.1716, 0, 0.25], ["O", "36f", 0.016, 0.2688, 0.9725], ["O", "36f", 0.1067, 0.5514, 0.7933]]}}, "measured": ["The calculation began from the structure of COD 4336051 (Wu et al., Inorganic Chemistry, 2013, doi:10.1021/ic4015465)."], "notes_on_the_results": {"notes": ["Relaxed LiBaB₉O₁₅: space group R-3c, 52 atoms in the primitive cell, 11.98 Å³ per atom, 2.57 g/cm³", "Neighbours: Li has 3 O at 1.91 Å [LiO₃ trigonal plane]. Ba has 12 O (6 at 2.98 and 6 at 3.12 Å). B1 has 4 O (2 at 1.48 and 2 at 1.50 Å). B2 has 3 O (2 at 1.36 and 1 at 1.42 Å). O1 has 2 B at 1.42 Å (120° apart) and 1 Li at 1.91 Å. O2 and O3 have 2 B at 1.36 to 1.50 Å (120 to 122° apart) and 1 Ba at 2.98 to 3.12 Å.", "Formation energy: −2.741 eV per atom, from bcc Li (space group Im-3m), bcc Ba (space group Im-3m), α-rhombohedral B (space group R-3m) and O₂ molecules.", "Magnetism: no moments survive from a start with parallel spins.", "Band gap (vdW-DF2): 5.19 eV, direct, at Γ."]}, "run_times": {"this_calculation": ["The learned potential PET-MAD, first guess at the structure, which DFT may not use (52 atoms): 15 s on 4 vCPUs (AMD EPYC).", "VASP, vdW-DF2 single point, 2 runs (52 atoms): 3.2 min (3×3×3 k-mesh, spin-polarised, light settings) and 4.7 min (50 k-points) on 32 vCPUs.", "The learned potential PET-OMat, finite-difference Hessian to precondition DFT's relaxation (52 atoms): 12 s on 4 vCPUs (AMD EPYC).", "VASP, vdW-DF2 relaxation (52 atoms, 3×3×3 k-mesh, 5 steps): 10 min on 32 vCPUs (AMD EPYC).", "VASP, vdW-DF2 single point with band energies (52 atoms, 3×3×3 k-mesh, bands at 30 k-points): 9.2 min on 32 vCPUs (Intel Xeon).", "Together these used 15 vCPU-hours."]}}